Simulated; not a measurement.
{"formula": "K3NaFe2O8", "space_group": "P-3m1", "property": "orbital make-up of the electronic states", "method": {"name": "r²SCAN+U (U = 2.5 eV on Fe), with Löwdin's projections of the states", "program": "our DFT code", "known_error": "In our tests on eleven compounds of Cr to Ni, VASP's U, which acts on other orbitals than our DFT code's, gave the d states 1 to 9 points more of the valence edge, in one made the lowest empty state another band's, and moved the d states' centre up by up to 0.4 eV and the anion's p down by up to 0.6 in the five where those were compared, while another choice of orbitals often changes a share by 10 to 60% of itself."}, "notes": ["Our DFT code projects the states on free atoms' orbitals, made orthogonal by Löwdin's method, and our own script averages over energy, so counts and shares are approximate.", "A shell's centre is the mean energy of the middle 80% of its filled states, over all its element's atoms, and its marks are the means around their 10% and 90% points. Its count includes its share of the bonds, so a formally empty shell has one too.", "What a shell has below the lowest energy that is counted, as in the 2s bands of N, O and F, is left out, so its count can be short.", "Energies are from the valence-band top, and states are counted down to −12 eV, or −17 for K 3p. A shell may have gaps between its marks, so its centre is a mean and needn't be a level. Weight in a distant band can pull a mark far out, and the centre too.", "The U lowers the filled states of the shell that it acts on and raises the empty ones, so these figures depend on its size.", "The shares of the highest filled and the lowest empty state are means over any states that are degenerate with them. Those within 0.3 eV can differ, since a flatter band nearby can outweigh that state.", "The rest of the states lies in shells that aren't named, such as most elements' outer s, or in no orbital, as between the atoms. Most metals' empty p shells aren't projected on, so their neighbours' counts and shares take in part of that weight.", "The remaining notes are on the crystal's structure and ground state.", "In our tests on oxides, the gap in r²SCAN with a U missed measured ones by 0.5 eV on average, and was about as often too wide as too narrow.", "r²SCAN+U can choose the wrong magnetic order, or give one to a crystal that really has none."], "caution": "The crystal's structure or ground state is in some doubt; see the notes after the results.", "values": {"filled_shells": {"K 3p": {"electrons_per_atom": 6.0, "centre_eV": -11.52, "lower_mark_eV": -11.6, "upper_mark_eV": -11.4}, "Fe 3d": {"electrons_per_atom": 5.7, "centre_eV": -4.88, "lower_mark_eV": -6.2, "upper_mark_eV": -2.2}, "O 2p": {"electrons_per_atom": 4.8, "centre_eV": -2.24, "lower_mark_eV": -4.7, "upper_mark_eV": -0.4}}, "shares_within_0.3_eV_of_the_valence_band_top_percent": {"O 2p": 75, "Fe 3d": 22, "the rest": 3}, "shares_within_0.3_eV_of_the_conduction_band_bottom_percent": {"O 2p": 51, "Fe 3d": 43, "the rest": 6}, "shares_of_the_highest_filled_state_percent": {"O 2p": 76, "Fe 3d": 22, "the rest": 2}, "shares_of_the_lowest_empty_state_percent": {"O 2p": 48, "Fe 3d": 43, "the rest": 9}}, "structure": {"cell": {"a": 5.77, "c": 7.485}, "sites": [["K", "1a", 0, 0, 0], ["K", "2d", "1/3", "2/3", 0.3407], ["Na", "1b", 0, 0, 0.5], ["Fe", "2d", "1/3", "2/3", 0.7776], ["O", "2d", "1/3", "2/3", 0.9933], ["O", "6i", 0.1798, 0.8202, 0.6971]], "relaxed_in": "r²SCAN+U (U = 2.5 eV on Fe)", "starting_structure": "a calculated one from the Materials Project"}, "ground_state": {"method": "r²SCAN+U", "program": "our DFT code", "energy_above_hull_meV_per_atom": 88, "magnetic_order": "antiferromagnetic"}, "notes_on_the_results": {"notes": ["The highest energy at which K 3p holds most of the states is −11.35 eV, and the next band begins 5.05 eV above that.", "The remaining notes are on the crystal's structure and ground state.", "The electrons with a U may settle in several states, and this is the lowest that a search found in this cell."]}, "run_times": {"this_property": ["Our DFT code, r²SCAN+U single point with density of states (28 atoms, 60 k-points, 480-point k-mesh for the density of states, spin-polarised): 2.5 min on 16 vCPUs (AMD EPYC)."]}}